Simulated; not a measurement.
{"reaction": "ZrH(OMe)3 → Zr(OMe)3 + H", "what": "Loss of H from hydridotrimethoxozirconium as a radical, in the gas", "ligands": {"OMe": "methoxo"}, "about": "Each species is calculated as one uncharged molecule in vacuum, in its lowest form found, whatever its form in a real solid, liquid or vapour. Molecules are chosen to fill series, and some have never been made.", "series": ["Loss of H from MH(OMe)3 as a radical, in the gas", "Loss of X from Zr(OMe)3X as a radical, in the gas", "Loss of H from ZrHZ3 as a radical, in the gas"], "method": {"program": "The DFT code, in Gaussian basis sets, with all electrons and scalar relativity (X2C).", "structures": "Shapes, conformers and spins were searched with the learned potential OrbMol-v2. The lowest few of each spin were then relaxed in PBE0-D3(BJ), which also gave the harmonic vibrations. That used x2c-TZVPPall on C and H, and the energies' basis on other atoms.", "energies": "Single points on those structures, each with a search for lower electronic states, in x2c-TZVPPall (quadruple zeta from K on) with added diffuse functions, and with no counterpoise correction. Open shells are unrestricted, and so is a singlet where that lowers it. Each species has the spin that is lowest in ωB97M-V, which is the main method. ωB97M(2) is a double hybrid. Its second-order term can fail badly for a partly filled d shell, above all in the first row.", "CCSD(T)": "On restricted Hartree–Fock orbitals, in x2c-TZVPPall, plus MP2's change on going to x2c-QZVPPall with added diffuse functions. Hf to Hg instead have cc-pwCVTZ-PP and cc-pwCVQZ-PP, with core potentials. The valence is correlated, with any shells just under it, and the rest is frozen. It isn't extrapolated to a complete basis.", "thermal_terms": "An ideal gas at 1 bar, of rigid rotors with PBE0-D3(BJ)'s unscaled harmonic vibrations. The entropy of modes under about 100 cm⁻¹ is damped by Grimme's formula. Only one conformer counts, so entropies and free energies of floppy molecules are rough. All the methods share these terms, and the spin–orbit shift.", "charges_and_bond_orders": "Intrinsic charges and spin populations come from the DFT code's own form of intrinsic atomic orbitals, and bond orders are Wiberg–Mayer indices in similar orbitals.", "spin_orbit_coupling": "Its shift is that of self-consistent two-component PBE0, in a triple-zeta basis with spin–orbit core potentials on heavy atoms. A light degenerate radical has its first-order lowering instead, and a free F, Cl or Br atom has its hydride's shift plus that lowering (an atom's from the DFT code's built-in PBE atom)."}, "check_against_measurements": "This reaction counts as unchecked, as the check had too few cases like it. On 30 measured transition metals' bond enthalpies (nearly all to F, Cl or methyl, and none of them to Zr or Hf), ωB97M-V is off by a mean of 18 kJ/mol (4.8%), and passes the marks that were set beforehand.", "check_of_the_search": "Of 139 random reactions that were searched again, with 2.5 times the effort and other random starts, 0 of 263 species and 2 of 32 saddles came out over 4 kJ/mol lower. The largest fall in a barrier was 41 kJ/mol (13%). The reaction enthalpies moved by a mean of 0.1 kJ/mol (0.04%). That leaves out 1 whose repeat hadn't ended.", "products_less_reactants": {"enthalpy_at_298_K_kJ_per_mol": {"ωB97M-V": 314.8, "PBE0-D3(BJ)": 298.1, "r²SCAN-D4": 300.1, "ωB97M(2)": 309.0, "CCSD(T)": 311.9}, "agreement": "The 5 values agree on its sign. They span 17 kJ/mol, or 5% of ωB97M-V's.", "its_parts_kJ_per_mol": {"ωB97M-V electronic energy": 326.3, "spin–orbit shift": 0.0, "PBE0-D3(BJ) zero-point energy": -17.0, "heating to 298 K": 5.5}, "PBE0-D3(BJ)_entropy_at_298_K_J_per_mol_K": 121, "ωB97M-V_Gibbs_energy_at_1_bar_kJ_per_mol": {"298 K": 279, "500 K": 253, "700 K": 228}, "D3(BJ)_dispersion's_part_of_PBE0's_value_kJ_per_mol": 2.5}, "the_broken_bond_in_PBE0-D3(BJ)": {"ligand": "H", "distances_Å": {"Zr–H": 1.874}, "bond_order": 0.83, "relaxed_force_constant_N_per_m": 151, "ligand's_intrinsic_charge_e": -0.36, "ligand's_Bader_charge_e": -0.58, "electronic_energy_to_part_the_unrelaxed_fragments_kJ_per_mol": 323, "their_relaxation_afterwards_kJ_per_mol": {"the rest": -14, "the ligand": 0}}, "ceilings_on_the_rate": {"method": "A rough ceiling, as no path was searched: the equilibrium constant, times the rate at which the two products would rejoin if every collision of hard spheres 5 Å across did so, and at most kT/h. A barrier to rejoining, a change of spin or the need to line up makes the real rate lower, perhaps by powers of ten. It's the forward rate alone, in the high-pressure limit, so a small molecule at a reactor's pressure can be far slower, and a surface far faster. The rates aren't checked against measurements, and an error of 10 kJ/mol changes one 8-fold at 300 °C. The methods share their entropies, whose error can be tenfold too, and isn't in the spread.", "200 °C": {"log10_of_the_rate_per_s": {"ωB97M-V": -17.8, "PBE0-D3(BJ)": -15.9, "r²SCAN-D4": -16.2, "ωB97M(2)": -17.1, "CCSD(T)": -17.5}, "spread_across_methods_in_powers_of_ten": 1.8, "in_ωB97M-V": {"set_by": "the products' parting", "ΔH_kJ_per_mol": 316, "log10_of_the_prefactor_of_exp(−ΔH/RT)_per_s": 17.1}}, "300 °C": {"log10_of_the_rate_per_s": {"ωB97M-V": -11.7, "PBE0-D3(BJ)": -10.2, "r²SCAN-D4": -10.4, "ωB97M(2)": -11.2, "CCSD(T)": -11.4}, "spread_across_methods_in_powers_of_ten": 1.5, "in_ωB97M-V": {"set_by": "the products' parting", "ΔH_kJ_per_mol": 317, "log10_of_the_prefactor_of_exp(−ΔH/RT)_per_s": 17.2}}, "400 °C": {"log10_of_the_rate_per_s": {"ωB97M-V": -7.4, "PBE0-D3(BJ)": -6.1, "r²SCAN-D4": -6.3, "ωB97M(2)": -7.0, "CCSD(T)": -7.2}, "spread_across_methods_in_powers_of_ten": 1.3, "in_ωB97M-V": {"set_by": "the products' parting", "ΔH_kJ_per_mol": 317, "log10_of_the_prefactor_of_exp(−ΔH/RT)_per_s": 17.2}}}, "species": [{"species": "ZrH(OMe)3", "name": "hydridotrimethoxozirconium", "formula": "C3H10O3Zr", "spin": "singlet", "starts_relaxed": {"by the learned potential": 32, "by DFT, until clearly higher": 1}, "in_PBE0-D3(BJ)": {"bonds_to_the_centre": [{"ligand": "H", "count": 1, "distances_Å": {"Zr–H": 1.874}, "bond_order": 0.83, "relaxed_force_constant_N_per_m": 151, "ligand's_intrinsic_charge_e": -0.36}, {"ligand": "OMe", "count": 3, "distances_Å": {"Zr–O": 1.913}, "bond_order": 1.01, "relaxed_force_constant_N_per_m": 387, "ligand's_intrinsic_charge_e": -0.37}], "angles_degrees": {"H–Zr–O": [106], "O–Zr–O": [113]}, "centre's_charge_e": {"intrinsic": 1.47, "Bader": 2.5}, "dipole_moment_D": 2.9, "highest_filled_level_eV": -7.35, "orbital_gap_eV": 7.01, "zero_point_energy_kJ_per_mol": 341.6, "entropy_at_298_K_J_per_mol_K": 464, "strongest_harmonic_infrared_bands_[cm⁻¹,km/mol]": [[582, 430], [1206, 1340], [1632, 380], [3012, 315], [3082, 199]], "atoms_Å": "Zr 0.000 0.000 0.000; H -0.696 -1.569 -0.754; C 2.062 -0.812 2.438; O 1.179 -0.575 1.393; H 1.686 -0.382 3.371; H 2.193 -1.888 2.585; H 3.043 -0.373 2.226; C -2.488 1.809 1.182; O -1.511 0.974 0.655; H -2.536 2.751 0.626; H -2.279 2.038 2.232; H -3.468 1.327 1.125; C 1.611 1.687 -2.327; O 0.908 0.903 -1.421; H 1.586 1.231 -3.321; H 1.172 2.687 -2.398; H 2.657 1.790 -2.023"}}, {"species": "Zr(OMe)3", "name": "trimethoxozirconium", "formula": "C3H9O3Zr", "spin": "doublet", "⟨S²⟩_in_ωB97M-V": 0.751, "starts_relaxed": {"by the learned potential": 32, "by DFT, until clearly higher": 1}, "in_PBE0-D3(BJ)": {"bonds_to_the_centre": [{"ligand": "OMe", "count": 3, "distances_Å": {"Zr–O": 1.922}, "bond_order": 0.99, "relaxed_force_constant_N_per_m": 376, "ligand's_intrinsic_charge_e": -0.39}], "angles_degrees": {"O–Zr–O": [120]}, "centre's_charge_e": {"intrinsic": 1.18, "Bader": 2.04}, "centre's_intrinsic_spin_population": 1.05, "dipole_moment_D": 0.02, "highest_filled_level_eV": -4.37, "orbital_gap_eV": 3.2, "zero_point_energy_kJ_per_mol": 324.6, "entropy_at_298_K_J_per_mol_K": 470, "strongest_harmonic_infrared_bands_[cm⁻¹,km/mol]": [[526, 232], [1181, 38], [1207, 1422], [3007, 354], [3076, 207]], "atoms_Å": "Zr 0.000 0.000 0.000; C -3.122 -0.926 0.592; O -1.811 -0.550 0.332; H -3.511 -0.404 1.472; H -3.182 -2.003 0.779; H -3.768 -0.691 -0.260; C 1.461 -0.836 -2.849; O 0.862 -0.477 -1.650; H 1.580 0.039 -3.496; H 0.855 -1.576 -3.383; H 2.452 -1.267 -2.674; C 1.647 1.797 2.238; O 0.945 1.039 1.312; H 1.871 1.204 3.130; H 1.061 2.669 2.547; H 2.593 2.152 1.817"}}, {"species": "H", "name": "hydrogen atom", "formula": "H", "smiles": "[H]", "spin": "doublet", "⟨S²⟩_in_ωB97M-V": 0.75}], "run_times": ["search over shapes, conformers and spins, with the learned potential OrbMol-v2, 2 runs (16 to 17 atoms): 52 to 65 s each on 4 vCPUs (AMD EPYC).", "PBE0-D3(BJ) relaxations and vibrations, in the DFT code, 2 runs (16 to 17 atoms): 176 to 295 s each on 8 vCPUs (AMD EPYC).", "single points in four functionals, with PBE0's charges and bond orders, in the DFT code, 2 runs (16 to 17 atoms): 104 to 196 s each on 8 vCPUs (AMD EPYC).", "PBE0-D3(BJ) relaxations and vibrations, in the DFT code (1 atoms): 4 s on 4 vCPUs (Intel Xeon).", "single points in four functionals, with PBE0's charges and bond orders, in the DFT code (1 atoms): 7 s on 4 vCPUs (Intel Xeon).", "PBE0 single points without and with spin–orbit coupling, in the DFT code, 3 runs (1 to 17 atoms): 3 to 193 s each on 4 vCPUs (AMD EPYC).", "CCSD(T) in a triple-zeta basis, and MP2 in a quadruple-zeta one, in the DFT code (17 atoms): 329 s on 16 vCPUs (AMD EPYC).", "CCSD(T) in a triple-zeta basis, and MP2 in a quadruple-zeta one, in the DFT code, in which at least one calculation stopped for want of memory (16 atoms): 143 s on 16 vCPUs (AMD EPYC).", "CCSD(T) in a triple-zeta basis, and MP2 in a quadruple-zeta one, in the DFT code (16 atoms): 980 s on 32 vCPUs (AMD EPYC).", "CCSD(T) in a triple-zeta basis, and MP2 in a quadruple-zeta one, in the DFT code (1 atoms): 2 s on 4 vCPUs (AMD EPYC).", "PBE0-D3(BJ) single points of the two unrelaxed fragments, in the DFT code (16 atoms): 20 s on 4 vCPUs (AMD EPYC)."]}